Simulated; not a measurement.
{"formula": "ScTaCo2Bi2", "space_group": "Pmn2_1", "property": "relaxed structure and formation energy", "method": {"name": "r²SCAN", "program": "dft", "known_error": "On compounds other than oxides and halides in our tests, it missed measured formation enthalpies by 0.06 eV per atom and volumes by 1.6% on average. Its competing phases and elements may have used any of our builds. Put on one zero, their energies agreed within 0.13 meV per atom in nine of ten, but about one magnetic run in fifty ended in another state."}, "notes": ["A learned potential took the relaxation's first steps, and DFT finished it. No distortion of lower symmetry was looked for, except any that an order of spins or orbitals brings, so the crystal may be unstable against one.", "The values with spin–orbit coupling rest on a further run, with no atom moved. All the others leave it out. In our tests on four compounds of Pb, formation energies lay 0.12 eV per atom below measured enthalpies on average without the coupling, and 0.03 below with it.", "The hull is built from a list of measured and predicted phases of these elements, in the same method. Most of those were relaxed by a learned potential and then loosely by DFT, which in a few left the potential's cell as it was.", "In our tests the cohesive energies of 22 transition metals missed by 0.4 eV per atom on average, and a compound carries its elements' errors in proportion.", "Without spin–orbit coupling, which lowers free atoms of Tl, Pb, Bi and Po, the cohesive energy is too high.", "A label such as Co1 counts that element's sites, in the structure's order.", "Our list of phases has no other structure of this formula, so none was compared.", "r²SCAN puts the magnetic metals Cr, Fe and Co too low in energy beside many of their compounds, so one that has been made can seem unstable, most of all where that element is among its competing phases. In our tests, the formation energies of CoSb, Co₂P, Zr₂Co, HfCo₂, FeGe, FeSi and Cr₃Si lay about 0.1 to 0.2 eV per atom above measured ones, but those of Pt's alloys with Cr or Fe (CrPt₃, FePt, FePt₃ and Fe₃Pt) lay about as far below."], "caution": "Some of these results are doubtful; see the notes after them.", "values": {"formation_energy_eV_per_atom": -0.222, "energy_above_hull_meV_per_atom": 130, "cohesive_energy_eV_per_atom": 4.56, "band_gap_eV": 0.89, "gap_is_direct": false, "least_direct_gap_eV": 0.91, "density_g_per_cm3": 11.13, "volume_Å3_per_atom": 18.94, "magnetic_order": "none", "formation_energy_with_spin_orbit_eV_per_atom": -0.175, "band_gap_with_spin_orbit_eV": 0.86, "least_direct_gap_with_spin_orbit_eV": 0.91, "dimensions_of_bonding": 3, "is_polar": true, "nearest_neighbours_Å": {"Ta–Co": 2.42, "Co–Bi": 2.57, "Sc–Co": 2.66}, "neighbours": {"Sc": "4 Co (2 at 2.66, 1 at 2.74 and 1 at 2.86 Å) and 6 Bi (2 at 3.03, 2 at 3.04 and 2 at 3.05 Å)", "Ta": "4 Co (1 at 2.42, 1 at 2.57 and 2 at 2.62 Å) and 6 Bi (1 at 3.03, 3 at 3.07 and 2 at 3.08 Å)", "Co1": "3 Ta (1 at 2.57 and 2 at 2.62 Å), 4 Bi (1 at 2.57, 1 at 2.65 and 2 at 2.66 Å) and 1 Sc at 2.86 Å", "Co2": "1 Ta at 2.42 Å, 4 Bi (1 at 2.62, 2 at 2.63 and 1 at 2.77 Å) and 3 Sc (2 at 2.66 and 1 at 2.74 Å)", "Bi1": "4 Co (2 at 2.63, 1 at 2.65 and 1 at 2.77 Å), 4 Sc (2 at 3.03 and 2 at 3.05 Å) and 2 Ta at 3.08 Å", "Bi2": "4 Co (1 at 2.57, 1 at 2.62 and 2 at 2.66 Å), 4 Ta (1 at 3.03 and 3 at 3.07 Å) and 2 Sc at 3.04 Å"}, "lowest_mixture_of_other_formulas": [{"formula": "ScBi", "space_group": "P6_3/mmc", "share_of_atoms": 0.333, "formation_energy_eV_per_atom": -0.85, "structure_is_from": "our own calculations"}, {"formula": "TaCo", "space_group": "Pm-3m", "share_of_atoms": 0.333, "formation_energy_eV_per_atom": -0.207, "structure_is_from": "the Materials Project"}, {"formula": "Bi", "share_of_atoms": 0.167}, {"formula": "Co", "share_of_atoms": 0.167}], "energy_above_that_mixture_meV_per_atom": 130}, "structure": {"cell": {"a": 4.31, "b": 8.635, "c": 6.106}, "sites": [["Sc", "2a", 0, 0.1238, 0], ["Ta", "2a", 0, 0.6238, 0.0264], ["Co", "2a", 0, 0.3881, 0.2828], ["Co", "2a", 0, 0.8576, 0.2454], ["Bi", "2a", 0, 0.1224, 0.5001], ["Bi", "2a", 0, 0.6295, 0.5294]], "relaxed_in": "r²SCAN", "before_relaxation": {"source": "a calculated one from the Open Quantum Materials Database", "space_group": "Pmn2_1", "cell": {"a": 4.335, "b": 8.683, "c": 6.144}, "sites": [["Sc", "2a", 0, 0.1244, 0], ["Ta", "2a", 0, 0.6245, 0.0227], ["Co", "2a", 0, 0.387, 0.2797], ["Co", "2a", 0, 0.8595, 0.2457], ["Bi", "2a", 0, 0.1214, 0.4991], ["Bi", "2a", 0, 0.6293, 0.5265]]}}, "notes_on_the_results": {"notes": ["The formation energy is relative to hcp Sc (ferromagnetic in r²SCAN, unlike the real metal; the moments lower that metal by about 40 meV per Sc atom), bcc Ta, ferromagnetic fcc Co (lower in r²SCAN than its usual form) and rhombohedral Bi.", "No moments survive from a start with parallel spins.", "The band gap is indirect, from Γ to the zone-boundary point k = (0.5, 0, 0). The least direct gap lies at Γ. Here k is in the reciprocal axes of the conventional cell.", "Spin–orbit coupling changes the gap by at most a third, and on average narrows the direct gaps by under a third of the least one, so the bands are taken not to be inverted by it.", "Spin–orbit coupling narrows the gap in r²SCAN little, if at all. In our tests on such compounds of Pb, Bi or Po, that gap was typically 20 to 30% narrower than HSE06's, which may itself be too wide."]}, "run_times": {"relaxation_and_ground_state": ["The learned potential PET-OMat, first guess at the structure, which DFT may not use (12 atoms): 14 s on 4 vCPUs (AMD EPYC).", "r²SCAN single point, 4 runs (12 atoms): from 12 s (48 k-points) to 35 s (256 k-points) on 4 vCPUs (AMD EPYC), summing to 1.8 min.", "r²SCAN relaxation (12 atoms, 90 k-points, 5 steps): 16 s on 16 vCPUs (AMD EPYC).", "r²SCAN single point with band energies (12 atoms, 108 k-points, bands at 126 k-points): 22 s on 16 vCPUs (AMD EPYC).", "r²SCAN single point with band energies (12 atoms, 108 k-points, bands at 18 k-points): 27 s on 4 vCPUs (AMD EPYC).", "r²SCAN+SOC single point with band energies, 2 runs (12 atoms, 48 k-points): 14 s (with a search for the band edges over many further k-points) and 21 s (bands at 13 k-points) on 16 vCPUs (AMD EPYC).", "Together these used 30 vCPU-minutes."]}}